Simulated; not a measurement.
{"formula": "Ce15B8N25", "space_group": "R-3c", "property": "a calculation that gave no result", "of": "relaxed structure and ground state", "method": {"name": "AM05", "program": "VASP 6.6.1", "in_general": "The crystal is relaxed with density functional theory in VASP, a plane-wave PAW code, using AM05, a GGA functional, with spin. DFT starts from a learned potential's guess (PET-MAD or PET-OMat) where that lies near the starting structure, and from the starting structure too where the guess goes far. A few collinear magnetic orders are tried wherever a moment survives, and the relaxation keeps the starting symmetry unless such an order lowers it. All this is at 0 K, for perfectly ordered crystals, without zero-point energy, spin–orbit coupling, a Hubbard U or long-range dispersion forces. VASP gives the energies, forces and stresses, and our own optimiser moves the atoms and the cell, with the stress corrected for the finite cutoff."}, "notes": ["Its times may leave out other runs that it had begun."], "structure": {"relaxed_in": null, "starting_structure": "a measured one from the Crystallography Open Database", "before_relaxation": {"space_group": "R-3c", "cell": {"a": 14.5, "c": 21.155}, "sites": [["Ce", "18e", 0.1494, 0, 0.25], ["Ce", "36f", 0.0018, 0.2597, 0.8373], ["Ce", "36f", 0.0161, 0.158, 0.0719], ["B", "12c", 0, 0, 0.165], ["B", "36f", 0.029, 0.469, 0.626], ["N", "6b", 0, 0, 0], ["N", "36f", 0.003, 0.207, 0.957], ["N", "36f", 0.0077, 0.4833, 0.4203], ["N", "36f", 0.0147, 0.1063, 0.8333], ["N", "36f", 0.044, 0.453, 0.821]]}}, "notes_on_the_results": {"notes": ["It was stopped before it finished."]}, "run_times": {"this_calculation": ["The learned potential PET-MAD, first guess at the structure, which DFT may not use (96 atoms): 20 s on 4 vCPUs (AMD EPYC).", "VASP, AM05 single point (96 atoms, 4 k-points, spin-polarised, light settings): 3.2 h on 32 vCPUs (AMD EPYC).", "The learned potential PET-OMat, finite-difference Hessian to precondition DFT's relaxation (96 atoms): 23 s on 4 vCPUs (AMD EPYC).", "VASP, AM05 relaxation, unfinished (96 atoms, 3×3×3 k-mesh, spin-polarised): 5.0 h on 32 vCPUs (AMD EPYC).", "Together these used 261 vCPU-hours."]}}